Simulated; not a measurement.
{"formula": "ZrTi2Nb", "space_group": "P4/mmm", "property": "plasma frequency and Fermi velocity", "method": {"name": "r²SCAN", "program": "The DFT code and BoltzTraP2 26.3.1", "known_error": "In our tests on 28 metals, its plasma frequencies missed the measured ones by 13% in the median and were mostly too high, most of all in the magnets Fe and FeSn, at 1.7 and 2.6 times the measured."}, "notes": ["BoltzTraP2 interpolated the bands from 144 irreducible k-points. The sums over the Fermi surface are at 300 K, without spin–orbit coupling. The plasma frequency is Drude's, unscreened. All electrons are taken to have one mean free path λ, which isn't calculated. Correlations that make electrons heavier are left out.", "These are the figures of the magnetic order that is given, and can change much with that order.", "The remaining notes are on the crystal's structure and ground state.", "r²SCAN can give a metal moments that are too large, or that the real one lacks, and can choose the wrong order."], "values": {"plasma_frequency_eV": 3.59, "rms_fermi_velocity_1e5_m_per_s": 3.12, "resistivity_times_mean_free_path_1e-16_ohm_m2": 13.1, "lowest_plasma_frequency_eV": 3.18, "highest_plasma_frequency_eV": 3.78, "resistivity_times_mean_free_path_along_best_axis_1e-16_ohm_m2": 11.5, "resistivity_times_mean_free_path_along_worst_axis_1e-16_ohm_m2": 18.2}, "structure": {"cell": {"a": 3.378, "c": 6.767}, "sites": [["Zr", "1a", 0, 0, 0], ["Ti", "2h", 0.5, 0.5, 0.2787], ["Nb", "1b", 0, 0, 0.5]], "relaxed_in": "r²SCAN", "starting_structure": "a calculated one from the Alexandria database"}, "ground_state": {"method": "r²SCAN", "program": "dft", "energy_above_hull_meV_per_atom": 39, "magnetic_order": "antiferromagnetic"}, "notes_on_the_results": {"notes": ["The plasma frequency is 3.78 eV in the ab plane and 3.18 along c, with a root mean square of 3.59. On their own k-mesh, these sums have 0.98 states per eV and atom at the Fermi level.", "The resistivity times λ is 11.5 × 10⁻¹⁶ Ω m² in the ab plane and 18.2 along c, with a harmonic mean of 13.1."]}, "run_times": {"this_property": ["r²SCAN single point with band energies, 3 runs (8 atoms, 576 k-points, spin-polarised): from 12 s (bands at 60 k-points) to 30 s (bands at 320 k-points) on 16 vCPUs, summing to 59 s.", "BoltzTraP2, band interpolation and Boltzmann transport, 2 runs (8 atoms): 5 s (20 bands, 60 irreducible k-points) and 6 s (24 bands, 144 irreducible k-points) on 4 vCPUs (AMD EPYC).", "Together these used 16 vCPU-minutes."]}}